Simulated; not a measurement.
{"formula": "C14H16N8O4Pt", "space_group": "P-1", "property": "relaxed structure and formation energy", "method": {"name": "r²SCAN+rVV10", "program": "dft", "known_error": "On molecular and organic crystals with hydrogen in our tests, none with a Hubbard U, it put 14 formation energies 0.1 eV per atom below their measured enthalpies, and made volumes 5% too small, on average. Its competing phases and elements may have used any of our builds. Put on one zero, their energies agreed within 0.13 meV per atom in nine of ten, but about one magnetic run in fifty ended in another state."}, "notes": ["The values with spin–orbit coupling rest on a further run, with no atom moved. All the others leave it out.", "The hull is built from a list of measured and predicted phases of these elements, in the same method. Most of those were relaxed by a learned potential and then loosely by DFT, which in a few left the potential's cell as it was.", "In our tests the cohesive energies of 22 transition metals missed by 0.4 eV per atom on average, and a compound carries its elements' errors in proportion.", "The formation energy leaves out zero-point energy, which matters with so much hydrogen.", "The cohesive energy is relative to free atoms, and not to free molecules.", "An organic compound can lie far above the hull and still keep, since its bonds change only over high barriers.", "The groups are judged by their atoms' distances, and leave out bonds to metals.", "A label such as C1 counts that element's sites, in the structure's order.", "The formation energy is relative to fcc Pt, graphite, O₂ molecules, N₂ molecules and H₂ molecules.", "Our list of phases has no other structure of this formula, so none was compared.", "r²SCAN makes azides too stable beside N₂. In our tests without dispersion, 11 metal azides all came out below their measured formation enthalpies (Gray and Waddington, 1956, Proc. R. Soc. Lond. A 235, 106), by 0.5 to 1.1 eV for each N₃ group. So an azide can seem stable though the real one would release energy by giving off N₂.", "In a crystal of molecules, the gap in r²SCAN+rVV10 was typically 35 to 45% narrower than by G₀W₀ in our tests."], "structure": {"cell": {"a": 6.967, "b": 7.983, "c": 8.517, "alpha": 91.41, "beta": 112.32, "gamma": 101.31}, "sites": [["Pt", "1a", 0, 0, 0], ["C", "2i", 0.0172, 0.7001, 0.1918], ["C", "2i", 0.0507, 0.4337, 0.7281], ["C", "2i", 0.2587, 0.4664, 0.7397], ["C", "2i", 0.3183, 0.2161, 0.3102], ["C", "2i", 0.3179, 0.2356, 0.912], ["C", "2i", 0.3948, 0.367, 0.8348], ["C", "2i", 0.475, 0.2191, 0.4907], ["O", "2i", 0.2419, 0.0587, 0.232], ["O", "2i", 0.2709, 0.346, 0.2477], ["N", "2i", 0.1144, 0.2025, 0.896], ["N", "2i", 0.1349, 0.8426, 0.6447], ["N", "2i", 0.1549, 0.8543, 0.7849], ["N", "2i", 0.1852, 0.8616, 0.9348], ["H", "2i", 0.0597, 0.4893, 0.3399], ["H", "2i", 0.1772, 0.7327, 0.1964], ["H", "2i", 0.3159, 0.5694, 0.6772], ["H", "2i", 0.3956, 0.1422, 0.5621], ["H", "2i", 0.4166, 0.1537, 0.9869], ["H", "2i", 0.3953, 0.8387, 0.5085], ["H", "2i", 0.4401, 0.6074, 0.149], ["H", "2i", 0.4633, 0.6488, 0.4492]], "relaxed_in": "r²SCAN+rVV10", "before_relaxation": {"source": "a measured one from the Crystallography Open Database", "space_group": "P-1", "cell": {"a": 6.948, "b": 8.22, "c": 8.647, "alpha": 92.14, "beta": 111.57, "gamma": 101.04}, "sites": [["Pt", "1a", 0, 0, 0], ["C", "2i", 0.0225, 0.7093, 0.188], ["C", "2i", 0.0464, 0.4231, 0.738], ["C", "2i", 0.253, 0.459, 0.7485], ["C", "2i", 0.3154, 0.2137, 0.3015], ["C", "2i", 0.3146, 0.232, 0.9097], ["C", "2i", 0.3892, 0.3611, 0.8353], ["C", "2i", 0.4661, 0.2162, 0.4804], ["O", "2i", 0.2372, 0.0586, 0.2262], ["O", "2i", 0.2762, 0.3405, 0.2432], ["N", "2i", 0.1109, 0.1955, 0.8967], ["N", "2i", 0.1371, 0.8335, 0.6515], ["N", "2i", 0.1563, 0.852, 0.7883], ["N", "2i", 0.1864, 0.8662, 0.9373], ["H", "2i", 0.0467, 0.5116, 0.3189], ["H", "2i", 0.1624, 0.7339, 0.1963], ["H", "2i", 0.3007, 0.5476, 0.6985], ["H", "2i", 0.3917, 0.1488, 0.5383], ["H", "2i", 0.4075, 0.169, 0.9718], ["H", "2i", 0.4144, 0.8282, 0.5181], ["H", "2i", 0.4719, 0.6177, 0.1569], ["H", "2i", 0.4855, 0.6707, 0.4657]]}}, "values": {"formation_energy_eV_per_atom": -0.122, "energy_above_hull_meV_per_atom": 305, "cohesive_energy_eV_per_atom": 4.8, "band_gap_eV": 2.39, "gap_is_direct": true, "least_direct_gap_eV": 2.39, "density_g_per_cm3": 2.16, "volume_Å3_per_atom": 9.93, "magnetic_order": "none", "formation_energy_with_spin_orbit_eV_per_atom": -0.123, "band_gap_with_spin_orbit_eV": 2.41, "least_direct_gap_with_spin_orbit_eV": 2.41, "covalent_groups_of_non_metals_per_formula_unit": {"C5H5N": 2, "C2H3O2": 2, "N3": 2}, "dimensions_of_bonding": 0, "is_polar": false, "nearest_neighbours_Å": {"C–H": 1.08, "N–N": 1.15, "C–O": 1.22, "C–N": 1.34, "Pt–O": 2.02}, "neighbours": {"Pt": "2 O at 2.02 Å and 4 N (2 at 2.03 and 2 at 2.07 Å) [PtO₂N₄ octahedron, angles 85 to 95°; 2 more N at 2.79 Å]", "C1 and C5": "1 H at 1.08 Å, 1 N at 1.34 Å and 1 C at 1.38 Å (N–C–C 121°)", "C2, C3 and C6": "1 H at 1.08 Å and 2 C at 1.38 to 1.39 Å (C–C–C 119°)", "C4": "2 O at 1.22 and 1.32 Å (126° apart) and 1 C at 1.51 Å", "C7": "3 H at 1.09 Å and 1 C at 1.51 Å", "O1": "1 C at 1.32 Å and 1 Pt at 2.02 Å (C–O–Pt 123°)", "O2": "1 C at 1.22 Å", "N1": "2 C at 1.34 Å (120° apart) and 1 Pt at 2.03 Å", "N2": "1 N at 1.15 Å", "N3": "2 N at 1.15 and 1.21 Å (176° apart)", "N4": "1 N at 1.21 Å and 1 Pt at 2.07 Å (N–N–Pt 114°)", "H1, H2, H3, H4, H5, H6, H7 and H8": "1 C at 1.08 to 1.09 Å"}, "lowest_mixture_of_other_formulas": [{"formula": "NH4CH2O2N", "space_group": "Ibam", "share_of_atoms": 0.512, "formation_energy_eV_per_atom": -0.731, "structure_is_from": "the Materials Project"}, {"formula": "C3H6N6", "space_group": "P2_1/c", "share_of_atoms": 0.233, "formation_energy_eV_per_atom": -0.23}, {"formula": "C", "share_of_atoms": 0.233}, {"formula": "Pt", "share_of_atoms": 0.023}], "energy_above_that_mixture_meV_per_atom": 305}, "measured": ["Measured at 150 K: a = 6.948 Å, b = 8.220 Å, c = 8.647 Å, α = 92.14°, β = 111.57° and γ = 101.04° (Mackay et al., Dalton Transactions, 2009; COD 7000852). The relaxed volume is 4.6% smaller. In the measured cell, the relaxed fractional coordinates put every atom but H within 0.14 Å of its measured place, and every H within 0.30 Å. A measured place of H is often rough, above all where it was found with X-rays, which hardly see H and put it too near the atom that it is bonded to.", "Measured: volume 10.41 Å³/atom (150 K, diffraction)."], "notes_on_the_results": {"notes": ["DFT reaches this structure both by itself and after a learned potential has taken the relaxation's first steps. No distortion of lower symmetry was looked for, except any that an order of spins or orbitals brings, so the crystal may be unstable against one.", "The strongest bonds, judged by their lengths, form separate PtC₁₄O₄N₈H₁₆ groups, and the shortest contact between those is O–H at 2.36 Å. Between atoms other than H it is C–C at 3.15 Å.", "No moments survive from a start with parallel spins.", "The band gap is direct, at the zone-boundary point k = (0.5, 0, 0). Here k is in the reciprocal axes of the conventional cell."]}, "run_times": {"relaxation_and_ground_state": ["The learned potential PET-MAD, first guess at the structure, which DFT may not use (43 atoms): 30 s on 4 vCPUs (AMD EPYC).", "r²SCAN+rVV10 single point, 3 runs (43 atoms): from 6 s (18 k-points) to 10 s (24 k-points, spin-polarised) on 16 vCPUs (AMD EPYC), summing to 26 s.", "r²SCAN+rVV10 relaxation, 3 runs (43 atoms): from 11 s (18 k-points, 11 steps) to 32 s (24 k-points, 14 steps) on 16 vCPUs (AMD EPYC), summing to 58 s.", "r²SCAN+rVV10 single point with band energies, 2 runs (43 atoms, 24 k-points): 13 s (bands at 38 k-points) and 18 s (bands at 117 k-points) on 16 vCPUs (AMD EPYC).", "r²SCAN+rVV10+SOC single point with band energies (43 atoms, 18 k-points, bands at 14 k-points): 18 s on 16 vCPUs (AMD EPYC).", "Together these used 37 vCPU-minutes."]}}